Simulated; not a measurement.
{"formula": "SrAg5Zn2", "space_group": "Immm", "property": "relaxed structure and formation energy", "method": {"name": "r²SCAN", "program": "dft", "known_error": "On alloys and other crystals with few anions or none in our tests, it missed measured formation enthalpies by 0.05 eV per atom and volumes by 1.5% on average. Its competing phases and elements may have used any of our builds. Put on one zero, their energies agreed within 0.13 meV per atom in nine of ten, but about one magnetic run in fifty ended in another state."}, "notes": ["A learned potential took the relaxation's first steps, and DFT finished it. No distortion of lower symmetry was looked for, except any that an order of spins or orbitals brings, so the crystal may be unstable against one.", "The hull is built from a list of measured and predicted phases of these elements, in the same method. Most of those were relaxed by a learned potential and then loosely by DFT, which in a few left the potential's cell as it was.", "In our tests the cohesive energies of 22 transition metals missed by 0.4 eV per atom on average, and a compound carries its elements' errors in proportion.", "The states at the Fermi level are averaged over about 0.1 eV.", "A label such as Ag1 counts that element's sites, in the structure's order.", "The formation energy is relative to fcc Sr (ferromagnetic in r²SCAN, unlike the real metal; the moments lower that metal by about 8 meV per Sr atom), fcc Ag and hcp Zn.", "Our list of phases has no other structure of this formula, so none was compared."], "values": {"formation_energy_eV_per_atom": -0.101, "energy_above_hull_meV_per_atom": 74, "cohesive_energy_eV_per_atom": 2.49, "band_gap_eV": 0.0, "states_at_fermi_level_per_eV_per_atom": 0.38, "unenhanced_sommerfeld_coefficient_mJ_per_K2_per_mol_of_atoms": 0.89, "density_g_per_cm3": 7.81, "volume_Å3_per_atom": 20.13, "magnetic_order": "none", "dimensions_of_bonding": 3, "is_polar": false, "nearest_neighbours_Å": {"Ag–Zn": 2.58, "Sr–Zn": 3.26}, "neighbours": {"Sr": "4 Zn at 3.26 Å and 14 Ag (8 at 3.49, 2 at 3.80 and 4 at 3.87 Å)", "Ag1": "2 Zn at 2.58 Å (180° apart), 8 Ag at 2.93 Å and 2 Sr at 3.80 Å", "Ag2": "3 Zn (1 at 2.58 and 2 at 2.75 Å), 6 Ag at 2.86 to 3.11 Å and 2 Sr at 3.49 Å", "Zn": "7 Ag (3 at 2.58 and 4 at 2.75 Å) and 2 Sr at 3.26 Å"}, "lowest_mixture_of_other_formulas": [{"formula": "SrAg5", "space_group": "P6/mmm", "share_of_atoms": 0.544, "formation_energy_eV_per_atom": -0.181, "structure_is_from": "the Materials Project"}, {"formula": "SrAg8Zn4", "space_group": "I4/mmm", "share_of_atoms": 0.279, "formation_energy_eV_per_atom": -0.135, "structure_is_from": "OQMD"}, {"formula": "Sr4Zn51", "space_group": "R-3", "share_of_atoms": 0.177, "formation_energy_eV_per_atom": -0.219, "structure_is_from": "the Materials Project"}], "energy_above_that_mixture_meV_per_atom": 74}, "structure": {"cell": {"a": 4.165, "b": 7.598, "c": 10.175}, "sites": [["Sr", "2a", 0, 0, 0], ["Ag", "2d", 0.5, 0, 0.5], ["Ag", "8l", 0, 0.1882, 0.3536], ["Zn", "4j", 0.5, 0, 0.2467]], "relaxed_in": "r²SCAN", "before_relaxation": {"source": "a calculated one from the Alexandria database", "space_group": "Immm", "cell": {"a": 4.189, "b": 7.642, "c": 10.423}, "sites": [["Sr", "2a", 0, 0, 0], ["Ag", "2d", 0.5, 0, 0.5], ["Ag", "8l", 0, 0.1899, 0.356], ["Zn", "4j", 0.5, 0, 0.2478]]}}, "notes_on_the_results": {"notes": ["No lower state came from starting with parallel spins."]}, "run_times": {"relaxation_and_ground_state": ["The learned potential PET-MAD, first guess at the structure, which DFT may not use (8 atoms): 13 s on 4 vCPUs (AMD EPYC).", "r²SCAN single point, 5 runs (8 atoms): from 15 s (72 k-points, spin-polarised) to 37 s (288 k-points, spin-polarised, light settings) on 4 vCPUs (Intel Xeon), summing to 2.2 min.", "r²SCAN relaxation (8 atoms, 288 k-points, 5 steps): 10 s on 16 vCPUs (AMD EPYC).", "r²SCAN single point with band energies (8 atoms, 288 k-points, bands at 244 k-points): 12 s on 16 vCPUs (AMD EPYC).", "Together these used 15 vCPU-minutes."]}}